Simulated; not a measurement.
{"formula": "CaCoN", "space_group": "P4_2/mmc", "property": "phonon spectrum", "method": {"name": "harmonic phonons by finite displacements in r²SCAN", "program": "The DFT code for the forces and phonopy 4.13 for the interpolation, with our own scripts for the force constants and sums", "known_error": "Our tests against measurement had no spectrum whose electrons changed their state."}, "notes": ["The remaining notes are on the crystal's structure and ground state.", "r²SCAN can choose the wrong magnetic order, or give one to a crystal that really has none."], "caution": "Some of these results are doubtful; see the notes after them.", "values": {"has_imaginary_modes": null, "highest_frequency_cm-1": null, "mean_frequency_cm-1": null, "zero_point_energy_meV_per_atom": null, "vibrational_entropy_J_per_K_mol_atoms": null, "isochoric_heat_capacity_J_per_K_mol_atoms": null}, "structure": {"cell": {"a": 3.553, "c": 7.074}, "sites": [["Ca", "2e", 0, 0, 0.25], ["Co", "2b", 0.5, 0.5, 0], ["N", "2c", 0, 0.5, 0]], "relaxed_in": "r²SCAN", "starting_structure": "a calculated one, made by putting other elements into a structure from the Materials Project or the Crystallography Open Database and relaxing it with the learned potential PET-OMat"}, "ground_state": {"method": "r²SCAN", "program": "dft", "energy_above_hull_meV_per_atom": 0, "magnetic_order": "antiferromagnetic"}, "notes_on_the_results": {"notes": ["The spectrum isn't settled, since shifts of the atoms by about 0.003 Å changed the energy or the moments by more than harmonic forces allow.", "So the following numbers, which the forces give all the same, don't count as values. They may be far off, and show neither that the crystal is stable nor that it would distort. They were found by frozen waves at 6 distinct wavevectors, interpolated by phonopy from a superlattice that is at least 7 Å across. The lowest mode is 636i cm⁻¹ at X.", "At Γ the optical modes are at 103i (×2), 123 (×2), 161, 220 (×2), 232, 302, 420, 463, 466 (×2) and 834 (×2) cm⁻¹. The whole spectrum's top is 862 cm⁻¹.", "On the zone's boundary, where a wave doubles the cell, the lowest mode at each point is 636i cm⁻¹ at X, 611i cm⁻¹ at A, 543i cm⁻¹ at R, 540i cm⁻¹ at M and 108i cm⁻¹ at Z.", "With every imaginary mode, which is 12.7% of all, taken as a real one of the same size, the sums over the zone give a mean frequency of 311 cm⁻¹, a zero-point energy of 57.9 meV per atom, and at 298 K an entropy of 23.2 and a heat capacity of 20.2 J/(K·mol of atoms). The lowest gap in the spectrum runs from 466 to 815 cm⁻¹.", "The remaining notes are on the crystal's structure and ground state.", "Calculated moments can open a gap as narrow as this crystal's in one that is really a metal, as r²SCAN's do in TaSe₂, though a real gap may also be wider."]}, "run_times": {"this_property": ["r²SCAN single point, 21 runs (spin-polarised): from 17 s (12 atoms, 512 k-points) to 7.1 min (24 atoms, 256 k-points) on 16 vCPUs (AMD EPYC), summing to 77 min.", "phonopy, phonon spectrum and thermal properties from given force constants (6 atoms): 1 s on 4 vCPUs (Intel Xeon).", "Together these used 20 vCPU-hours."]}}